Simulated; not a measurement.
{"formula": "Ti9Co2Ru18B8", "space_group": "P4/mbm", "property": "Bader charges", "method": {"name": "r²SCAN, with Bader's analysis of the density", "program": "our DFT code", "known_error": "In our tests on over 100 crystals, our DFT code's and VASP's mean charges of an element differed by 0.01 e in the median, and by about 0.3 e at most, in perchlorates, where our DFT code's match a calculation with all the electrons."}, "notes": ["Sites are numbered by element in the order of the structure's list, and are given only where an element's atoms differ by 0.05 e or more.", "A Bader charge is not an oxidation state: in a salt it's usually smaller, and in an alloy it also counts how the atoms share the space.", "Our own script averages the atoms' charges, and gives any maximum of the density on a bond between two like atoms of a non-metal or metalloid to those atoms.", "Electrons between the atoms, as in an electride, count as an atom's unless the density has a maximum there.", "The remaining notes are on the crystal's structure and ground state.", "r²SCAN puts the magnetic metals Cr, Fe and Co too low in energy beside many of their compounds, so one that has been made can seem unstable, most of all where that element is among its competing phases.", "r²SCAN can give a metal moments that are too large, or that the real one lacks, and can choose the wrong order."], "structure": {"cell": {"a": 17.491, "c": 2.981}, "sites": [["Ti", "2a", 0, 0, 0], ["Ti", "4g", 0.1714, 0.6714, 0], ["Ti", "4g", 0.3018, 0.8018, 0], ["Ti", "8i", 0.0353, 0.812, 0], ["Co", "4g", 0.0473, 0.5473, 0], ["Ru", "4h", 0.4187, 0.9187, 0.5], ["Ru", "8j", 0.0516, 0.669, 0.5], ["Ru", "8j", 0.069, 0.0985, 0.5], ["Ru", "8j", 0.0813, 0.2552, 0.5], ["Ru", "8j", 0.1679, 0.7892, 0.5], ["B", "8i", 0.0371, 0.3353, 0], ["B", "8i", 0.1211, 0.1697, 0]], "relaxed_in": "r²SCAN", "starting_structure": "a calculated one from the Materials Project"}, "values": {"mean_charges_e": {"Ti": 1.49, "Co": 0.36, "Ru": -0.67, "B": -0.25}, "charges_of_unlike_sites_e": {"Ti1": 1.42, "Ti2": 1.4, "Ti3": 1.54, "Ti4": 1.54, "Ru1": -0.11, "Ru2": -0.67, "Ru3": -0.9, "Ru4": -0.52, "Ru5": -0.89}, "mean_basin_volumes_Å3": {"Ti": 9.2, "Co": 10.8, "Ru": 16.3, "B": 7.4}}, "ground_state": {"method": "r²SCAN", "program": "our DFT code", "energy_above_hull_meV_per_atom": 24, "magnetic_order": "ferromagnetic"}, "run_times": {"this_property": ["Our DFT code, r²SCAN single point with Bader charges (74 atoms, 96 k-points, spin-polarised): 17 min on 16 vCPUs (Intel Xeon)."]}}